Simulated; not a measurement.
{"formula": "Lu2O2(CO3)", "space_group": "Cmcm", "property": "electric field gradients and quadrupole couplings", "method": {"name": "r²SCAN", "program": "dft", "known_error": "In our tests on 74 crystals, 83 quadrupole couplings of various elements lay typically 10% from the measured ones, and within 25% four times in five, though small ones can be far off."}, "notes": ["The gradients are for atoms at rest. Vzz is the tensor's principal value of largest size. A coupling is the size of eQVzz/h, for the isotope's tabulated quadrupole moment Q (Stone, IAEA, INDC(NDS)-0833, 2021). A site's number counts its element's sites in the structure's order.", "Spin–orbit coupling is left out, which can move the gradients at and beside Lu. In our tests it moved some heavy elements' by next to nothing, and Bi's in Bi₂Se₃ by over half.", "The remaining notes are on the crystal's structure and ground state.", "The gap in r²SCAN is typically 20 to 30% too narrow, by our tests."], "caution": "Some of these results are doubtful; see the notes after them.", "values": {"sites": {"Lu": {"Vzz_1e21_V_per_m2": -6.86, "asymmetry": 0.69, "isotope": "175Lu", "quadrupole_coupling_size_MHz": 579, "highest_NQR_line_MHz": 118}, "C": {"Vzz_1e21_V_per_m2": 2.9, "asymmetry": 0.22}, "O1": {"Vzz_1e21_V_per_m2": 10.1, "asymmetry": 0.87, "Vzz_axis": "along b (towards a neighbouring C)", "isotope": "17O", "quadrupole_coupling_size_MHz": 6.27, "highest_NQR_line_MHz": 1.69}, "O2": {"Vzz_1e21_V_per_m2": -1.58, "asymmetry": 0.44, "Vzz_axis": "along c (towards a neighbouring Lu)", "isotope": "17O", "quadrupole_coupling_size_MHz": 0.976, "highest_NQR_line_MHz": 0.283}, "O3": {"Vzz_1e21_V_per_m2": 13.0, "asymmetry": 0.94, "Vzz_axis": "towards a neighbouring C", "isotope": "17O", "quadrupole_coupling_size_MHz": 8.08, "highest_NQR_line_MHz": 2.16}}}, "structure": {"cell": {"a": 3.675, "b": 6.77, "c": 14.778}, "sites": [["Lu", "8f", 0, 0.1645, 0.0925], ["C", "4c", 0, 0.4317, 0.25], ["O", "4c", 0, 0.2451, 0.25], ["O", "8f", 0, 0.1619, 0.5578], ["O", "8f", 0, 0.4793, 0.673]], "relaxed_in": "r²SCAN", "starting_structure": "a guess, made by putting other elements into another crystal's structure, and relaxing or resizing it with learned potentials"}, "ground_state": {"method": "r²SCAN", "program": "dft", "energy_above_hull_meV_per_atom": 0, "magnetic_order": "none"}, "notes_on_the_results": {"notes": ["By Löwdin's projections, O1's p orbital along the axis of Vzz holds 1.45 electrons, and the two across it 1.69 each on average; O2's p orbital along the axis of Vzz holds 1.69 electrons, and the two across it 1.66 each on average; O3's p orbital along the axis of Vzz holds 1.41 electrons, and the two across it 1.73 each on average. These counts move charge from anions to cations, so they compare only between sites with like neighbours, and to about 0.03 electron. In our tests such counts followed large changes of a gradient, but not always those of about 10%.", "Where the asymmetry is near 1, Vzz's sign and axis say little."]}, "run_times": {"this_property": ["r²SCAN single point with electric field gradients (16 atoms, 300 k-points): 33 s on 4 vCPUs (Intel Xeon).", "r²SCAN single point (16 atoms, 300 k-points): 49 s on 4 vCPUs (Intel Xeon).", "Together these used 5.5 vCPU-minutes."]}}